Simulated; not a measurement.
{"material": "amorphous Ge₉As₅In₅Se₈₁", "nominal_atomic_percent": {"As": 5.0, "Ge": 9.0, "In": 5.0, "Se": 81.0}, "how_its_cells_were_made": "A learned potential (a NEP) cooled 6 melts of about 100 atoms (starting temperature 1200 K) at 0.7 K/ps, under 0.3 GPa, and another, PET-MAD, annealed them. VASP, in r²SCAN+rVV10 without spin, then relaxed each glass's atoms and volume at 0 K. The melts were cooled under a load, which was chosen to bring six trial glasses near their measured densities. So fast a quench leaves more disorder than a real glass has, and the composition may really crystallise or unmix.", "cell": "Number 4 of 6. One cell's values scatter about the glass's.", "atoms_in_the_cell": {"As": 5, "Ge": 9, "In": 5, "Se": 81}, "structure": {"method": "A learned potential's quench, last relaxed in r²SCAN+rVV10 by our DFT code.", "cubic_cell_side_angstrom": 14.422, "positions_angstrom": {"As": [[13.15, 7.7, 2.41], [6.16, 5.21, 9.45], [12.47, 12.71, 11.14], [13.56, 4.0, 4.75], [10.07, 9.92, 7.08]], "Ge": [[11.36, 6.92, 5.46], [11.58, 14.33, 8.03], [1.54, 12.57, 1.81], [7.16, 3.09, 2.13], [0.42, 0.86, 3.76], [12.97, 10.65, 1.25], [4.13, 7.95, 11.71], [11.04, 12.45, 5.08], [9.27, 3.51, 13.77]], "In": [[1.6, 4.96, 2.14], [11.38, 1.91, 11.18], [2.63, 5.51, 8.96], [0.69, 2.39, 10.34], [2.99, 4.57, 13.02]], "Se": [[3.22, 10.88, 1.91], [2.47, 5.36, 4.57], [10.04, 14.26, 6.25], [5.38, 7.81, 1.56], [13.45, 7.95, 6.02], [7.23, 1.18, 8.2], [6.25, 4.68, 3.62], [11.35, 4.56, 5.64], [5.59, 14.37, 7.18], [1.44, 7.22, 0.72], [8.18, 6.11, 3.35], [2.4, 1.18, 6.86], [0.23, 5.06, 8.04], [9.21, 3.21, 11.46], [7.34, 7.33, 9.85], [13.88, 4.15, 13.61], [6.19, 9.24, 3.11], [1.63, 10.11, 6.79], [11.69, 2.18, 8.64], [8.4, 12.48, 12.32], [8.26, 4.55, 8.25], [10.13, 1.74, 0.69], [0.81, 6.19, 13.13], [3.27, 3.5, 0.87], [5.34, 12.83, 3.87], [0.32, 1.86, 7.8], [4.72, 10.68, 8.59], [5.08, 6.09, 12.75], [6.99, 8.11, 14.14], [11.37, 13.49, 2.95], [5.71, 14.34, 0.74], [2.4, 0.25, 1.15], [13.72, 13.54, 7.38], [11.35, 11.02, 12.52], [10.85, 7.65, 3.26], [2.82, 11.85, 10.59], [12.16, 0.08, 12.78], [2.3, 7.73, 10.28], [8.44, 9.73, 0.47], [3.64, 11.13, 4.24], [7.49, 11.85, 0.02], [0.09, 11.95, 0.02], [13.42, 4.47, 2.38], [13.25, 4.0, 11.34], [9.31, 6.71, 12.62], [2.3, 2.07, 4.68], [7.39, 7.8, 4.69], [9.49, 2.87, 2.67], [6.33, 1.04, 11.77], [6.66, 13.27, 10.95], [6.75, 12.83, 5.66], [13.87, 9.9, 3.28], [3.23, 9.53, 13.29], [3.02, 8.23, 6.61], [11.17, 7.36, 11.23], [10.34, 5.59, 14.39], [9.63, 7.53, 7.0], [8.07, 10.62, 8.21], [12.82, 1.67, 4.7], [10.53, 13.01, 9.7], [0.31, 1.29, 1.44], [4.37, 11.34, 12.37], [3.16, 7.61, 4.33], [0.63, 12.92, 4.01], [9.6, 10.6, 4.79], [3.28, 11.82, 7.02], [6.09, 9.11, 10.86], [12.79, 11.54, 6.43], [12.4, 8.57, 0.25], [5.62, 1.37, 2.6], [7.52, 3.05, 6.7], [3.06, 3.45, 10.66], [2.82, 14.16, 10.44], [4.79, 5.44, 7.53], [4.56, 0.71, 13.25], [10.87, 11.76, 1.47], [6.24, 9.49, 7.2], [6.96, 3.72, 14.29], [0.82, 0.21, 11.7], [10.57, 9.54, 10.78], [13.7, 7.22, 8.23]]}}, "density": {"method": "The volume that VASP's r²SCAN+rVV10 gave after the learned potential's quench.", "known_error": "It was about 4% under the measured density in 32 chalcogenide glasses and films.", "g_per_cm3": 4.43}, "thermal_conductivity": {"method": "Calculated by the harmonic theory of Allen and Feldman, in r²SCAN+rVV10 without spin, by our plane-wave PAW DFT code. That relaxed the cell's atoms again at its volume, to 0.003 eV/Å, and found its force constants by perturbation theory, at 300 eV and Γ. They were interpolated to 4×4×4 wavevectors. The long-ranged forces of the Born charges are left out in this cell, where the filled and empty levels at that k-point, which may be a defect's, lie within 0.5 eV, and the levels there are smeared by 0.05 eV. A mode's diffusivity sums its couplings to the others by the heat flux, and we gave that sum's delta function a Gaussian's standard deviation of 0.35 meV, which is four spacings of the lower half of the modes. The modes have Bose–Einstein statistics, and the structure is frozen at every temperature. Anharmonicity, the long free paths of sound waves, any electrons' heat and a film's interfaces are left out.", "known_error": "It usually reads low, and it failed its check on changes. For about 35 chalcogenide glasses and films at room temperature, it gave a median of about 0.75 of the measured value, and 0.6 to 1.15 for eight in ten. Most bulk selenides read about 0.7, as did Ge₂Sb₂Te₅, the best-measured film, while one laboratory's films and two Te-rich glasses mostly read high. It followed the changes among bulk Ge–Ga–Se glasses, but among like tellurides it did worse than assuming none. Other temperatures are unchecked, and many such glasses soften or crystallise below 600 K.", "at_300_k_w_per_m_k": 0.143, "along_x_y_and_z_at_300_k_w_per_m_k": [0.129, 0.175, 0.126], "by_temperature_w_per_m_k": {"100 K": 0.133, "150 K": 0.139, "200 K": 0.141, "250 K": 0.143, "300 K": 0.143, "400 K": 0.144, "500 K": 0.144, "600 K": 0.145}}, "run_times": ["r²SCAN+rVV10 relaxation, perturbation theory and Allen–Feldman sums in our DFT code (100 atoms): 971 s on 16 vCPUs (AMD EPYC)."]}